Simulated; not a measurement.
{"formula": "Ba2SrGe6", "space_group": "Immm", "property": "optical response and colour of a metal", "method": {"name": "r²SCAN", "program": "dft", "known_error": "In our tests on 21 metals, its reflectance near 633 nm missed the measured one by 4 percentage points in the median, but by 19 to 28 in copper, TiN and AuAl₂, and in an earlier test by 38 in VN."}, "notes": ["The spectrum is that of independent particles, without local fields or spin–orbit coupling. The free electrons' damping isn't calculated, but taken as 0.1 eV. The transitions between bands are smeared by 0.1 eV, and their lifetimes, which would smooth peaks and dips, are left out.", "A reflectance is a flat surface's at normal incidence, and the colour is that of its mirror reflection in daylight. They and ε are means over polarisations. The film is free-standing and has that mean ε, and the sunlight is AM1.5G. The sphere is far smaller than the wavelength, and a value for a range is a mean over photon energy.", "The lowest plasmon is taken as the first energy at which ε₁ rises through zero with an ε₂ under 2, or under 5 if that zero is sharp. The strongest peak of energy loss can lie far higher."], "values": {"unscreened_plasma_energy_of_free_electrons_eV": 2.52, "least_unscreened_plasma_energy_over_polarisations_eV": 0.83, "polarisation_of_plasmon_and_onset": "along a", "lowest_plasmon_eV": 1.26, "interband_onset_eV": 0.54, "width_of_clear_window_above_plasmon_eV": 0.0, "reflectance_percent": {"450 nm": 41, "550 nm": 36, "633 nm": 36, "650 nm": 35}, "permittivity_at_633_nm": {"ε1": 12, "ε2": 12}, "interband_ε2": {"0.5 eV": 5.2, "0.75 eV": 2.5, "1 eV": 2.0, "1.25 eV": 3.9, "1.5 eV": 9.0, "2 eV": 12, "3 eV": 12, "5 eV": 7.1}, "colour_CIELAB": {"L*": 66, "a*": 3, "b*": -5, "C*": 5}, "sunlight_absorbed_by_an_opaque_piece_percent": 61, "daylight_through_a_10_nm_film_percent": 35, "width_of_hyperbolic_range_eV": 0.83, "absorption_of_a_small_sphere_in_water_um2_per_um3": {"400 to 700 nm": 9.2, "700 to 1350 nm": 7.8}, "mean_interband_ε2_from_800_to_2500_nm": 4.0}, "structure": {"cell": {"a": 4.767, "b": 7.06, "c": 16.356}, "sites": [["Ba", "4i", 0, 0, 0.3246], ["Sr", "2b", 0, 0.5, 0.5], ["Ge", "4g", 0, 0.3274, 0], ["Ge", "8l", 0, 0.1734, 0.1325]], "relaxed_in": "r²SCAN", "starting_structure": "a calculated one from the Alexandria database"}, "ground_state": {"method": "r²SCAN", "program": "dft", "energy_above_hull_meV_per_atom": 85, "magnetic_order": "none"}, "notes_on_the_results": {"notes": ["The free electrons' plasma energy is 2.52 eV (3.4 along a, 2.7 along b and 0.8 along c). The plasmon is given for light polarised along a, where the crystal conducts best. With the transitions between bands, the lowest plasmon lies at 1.26 eV, where that polarisation's ε₁ rises through zero and ε₂, with the free electrons' part, is 1.6. By axis, the lowest plasmons are: 1.26 eV along a, none under 8 eV (a zero at 0.72 eV is too damped) along b and none under 8 eV (a zero at 0.19 eV is too damped) along c.", "Up to 8 eV, the mean ε₂ of the transitions between bands has a local peak of 16 at 2.8 eV. For light polarised along a, the ε₂ of the transitions between bands first reaches 1 at 0.54 eV. It is over 1 at the plasmon, so no clear window, in which it would stay under 1, opens there.", "At 633 nm, by axis, ε is 4.7 + 2.3i along a, 17 + 18i along b and 13 + 14i along c. Depending on the polarisation, it reflects 17% along a, 48% along b and 43% along c, a contrast of 31 points.", "Between 0.5 and 5 eV, a small sphere of it in water absorbs with its most prominent peak at 1.05 eV, where its cross-section for each volume is 20 μm² per μm³ and ε is −3.3 + 2.0i for the polarisation that absorbs most. By 5 eV that cross-section has risen further, to 65. The sphere's plasmon needs ε₁ near −3.5 and a small ε₂.", "From 0.3 eV, the lowest energy that is looked at, to 1.13 eV the crystal is hyperbolic: ε₁ is negative for one polarisation and positive for another, and in both larger in size than ε₂. The loss matters least at 0.55 eV, where ε is −29 + 7.6i along a, −9.3 + 16i along b and 14 + 1.2i along c. Its upper end is set by the negative ε₁, and just beyond it ε is −1.7 + 1.8i along a."]}, "run_times": {"this_property": ["r²SCAN single point with independent-particle optics (9 atoms, 240 k-points, 120-point k-mesh for the optics, 148 bands, k·p interpolation between the k-points): 3.1 min on 4 vCPUs (Intel Xeon)."]}}